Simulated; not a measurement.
{"fragment": "IrF", "formula": "IrF", "face": "Ir(111)", "about": "Part of a network of reactions for the thermal atomic layer deposition of Ir on itself. The slab was cut from the crystal at rev-vdW-DF2's lattice (a = 3.859 Å), and is 11.1 Å thick, with its lowest 67% of atoms held. In rev-vdW-DF2's tests of this slab with Cl, CO and an adatom, a finer k-mesh than the energies' moved an energy of adsorption by up to 0.02 eV (1.0%), a wider cell (where the site was the same) by 0.05 eV (2.3%), and more held layers by 0.06 eV (2.9%), where the percentages are of those energies' mean size.", "method": "Plane-wave PAW DFT. rev-vdW-DF2 made the structures and vibrations, from starts that learned potentials proposed, and r²SCAN+rVV10, optB88-vdW and RPBE are single points on those structures. optB88-vdW is close kin to rev-vdW-DF2, so their agreement shows little, and RPBE has no dispersion, so it binds large fragments too weakly. A star marks what is adsorbed. Each fragment is alone in its cell on a clean face, where a film that grows is crowded and rough. Energies are electronic, with no zero-point energy unless they say so. The slab is Ir96, with its lowest 64 atoms held, in a cell of 1.03 nm² by 27.5 Å, with a dipole correction. Its k-mesh is 2×2 shifted for structures and 3×3 shifted for energies, which are extrapolated from a Gaussian smearing of 0.2 eV. Each energy had a search for lower electronic states. rev-vdW-DF2's also tested for a magnet, and the other methods have spin only where it found one. Free molecules and solids were relaxed in rev-vdW-DF2 too, in cells and meshes of their own, and each method has one cutoff for them and the slab. Atoms count as bonded within 1.22 times the sum of their covalent radii plus 0.1 Å, and hollows of different stacking aren't told apart. Wavenumbers are with the slab held still, so by the reduced mass the stretch of a bond to one of its atoms is too low, by up to about half where that atom is much the lighter.", "search": "The learned potential PET-MAD relaxed 40 starts, which were made by docking it at random sites. It then tried 16 changes to the lowest. Another learned potential relaxed 48 more starts. DFT relaxed 2 of the proposed structures.", "known_errors": ["Against 9 binding energies of H, O and small molecules on Ru, Rh and Ir, derived from measurements, the mean absolute error was 0.33 eV (29% of the mean size) in rev-vdW-DF2, 0.49 (43%) in r²SCAN+rVV10, 0.33 (29%) in optB88-vdW and 0.29 (25%) in RPBE. In rev-vdW-DF2, all of them were too strong. RPBE's error is mostly that of NH₃ and two alkanes, which it binds too weakly or not at all. In rev-vdW-DF2, 7 differences between them of over 0.2 eV (0.61 on average) were 25% off, and 100% had the right sign. So rev-vdW-DF2 missed our pass mark (0.2 eV and 25%, with differences under 50% off and 85% right in sign). Trends between faces are barely tested. No measured case had a halogen, a precursor or a large ligand, or was on Mo or a compound.", "In all 26 whole reactions that were checked against tabulated enthalpies (of metal halides, carbonyls and RuO₄), all four methods put the way from the gaseous precursor to the film too far uphill, by a mean 1.6 to 1.9 eV a molecule (47% to 57% of the mean size). Their spread doesn't show this error, and how it's shared among the steps is unknown.", "A random 75 early fragments were searched again, about three times as hard and from another seed. In rev-vdW-DF2 that found a state over 0.1 eV lower (3% of a mean formation energy) in 6 of them, by at most 0.8 eV. The larger ones among them had had about 50 to 65 starts on PET-MAD, where later ones have 112."], "formation_energy_eV": {"reaction": "Ir(solid) + HF(g) → IrF* + 0.5 H2(g)", "rev-vdW-DF2": 0.7, "r²SCAN+rVV10": 0.65, "optB88-vdW": 0.57, "RPBE": 0.7, "range": "0.13 eV, 20% of their mean size (0.13 eV without RPBE)", "signs": "agree"}, "in_rev-vdW-DF2": {"bonded": "Ir to 3 Ir", "bonds_to_the_slab_Å": {"Ir1–Ir(s)": [2.45, 2.46, 2.46]}, "own_bonds_Å": {"Ir1–F2": 1.88}, "bader_charge_e": -0.13, "bader_charges_e": {"Ir1": 0.41, "F2": -0.54}, "work_function_eV": {"clean": 5.75, "with_it": 6.03}, "d_band_centre_of_the_bonded_atoms_when_clean_eV": -2.13, "largest_move_of_a_slab_atom_Å": 0.12, "wavenumbers_cm-1": "68 69 121 121 159 618", "poses_and_their_eV_above_it_on_the_structures_mesh": [["Ir to 3 Ir", 0.0], ["Ir to 3 Ir", 0.15]], "structure_Å": "Ir1 0.00 0.00 1.86; F2 0.01 -0.02 3.74; Ir(s) -1.46 -0.83 0.07; Ir(s) 1.45 -0.84 0.07; Ir(s) -0.01 1.68 0.07"}, "run_times": ["a search for a fragment's poses with the learned potential PET-MAD (98 atoms): 135 s on 16 vCPUs (AMD EPYC).", "relaxations with a learned potential, and not DFT (98 atoms): 5 s on one shared H100.", "rev-vdW-DF2 relaxation of a slab, 3 runs (96 to 98 atoms): 58 to 153 s each on 16 vCPUs (AMD EPYC).", "rev-vdW-DF2 single point on a slab, with a search for lower electronic states, 3 runs (96 to 98 atoms): 30 to 457 s each on 16 vCPUs (AMD EPYC).", "r²SCAN+rVV10 single point on a slab, with a search for lower electronic states, 2 runs (96 to 98 atoms): 206 to 274 s each on 16 vCPUs (AMD EPYC).", "optB88-vdW single point on a slab, with a search for lower electronic states, 2 runs (96 to 98 atoms): 52 to 82 s each on 16 vCPUs (AMD EPYC).", "RPBE single point on a slab, with a search for lower electronic states, 2 runs (96 to 98 atoms): 39 to 45 s each on 16 vCPUs (AMD EPYC).", "rev-vdW-DF2 force constants of an adsorbate by finite differences in the DFT code (98 atoms): 245 s on 16 vCPUs (AMD EPYC)."]}